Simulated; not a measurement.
{"film": "amorphous In–Ga oxide (In:Ga = 3:1)", "defect": "one added H", "method": "Plane-wave PAW DFT in VASP 6.6.1, with the potentials In_d, Ga_d_GW, Zn, O and H, at 450 eV, in a periodic amorphous cell of about 72 metal atoms, made self-consistent at the one k-point (¼, ¼, ¼). Each run begins with a rough one in PBEsol, which in a charged cell gives a BRMIX warning, as it starts from neutral atoms. Every run is a single point at a structure that r²SCAN relaxed in our DFT code, in a cell that a learned potential had quenched. A defect's structure is a minimum from a search about one site. It needn't be the lowest there, nor its charge the stable one. The cell has one defect for about 100 O, and a uniform background cancels any charge. Its O are matched to the perfect film's by the least movement, which also names any vacant site, and a distance from the defect is from the nearest of that site and its H. r²SCAN and LAK are meta-GGAs, and HSE06 is a screened hybrid. A shift is a core electron's binding energy, as XPS sees it, less its element's mean in the perfect cell. An initial-state shift has no hole, and is that of the depth of r²SCAN's 1s level, for the metals too. A shift with the hole comes from the cost in total energy of taking an electron from one atom's O 1s, In 3d, Ga 2p or Zn 2p shell and out of the cell, while the valence electrons relax, without spin, and the atoms and the other core electrons are held. That cost less the 1s level's depth is set against its mean over eight O, or two atoms of that metal, drawn at random from the perfect cell, and the difference is added to the initial-state shift. A defect's cell is aligned with the perfect one on the levels of the half of the atoms that lie furthest from the defect. The atoms described are any hydroxyl's O, the nearest metal to any H on metal and, where electrons are trapped, the nearby metal or pair of metals whose spheres gain most s electrons in r²SCAN. Beside an H, those must also match the metals that hold the electrons in our DFT code. If that leaves no O or no metal, the most changed one is added, which is that within 4 Å whose 1s level the defect moves most, up or down. In, Ga and Zn count as bonded to O within 2.65, 2.35 and 2.5 Å, and to H within 2.45, 2.2 and 2.25, and H to O within 1.3.", "film's_making": "The film is modelled by 8 cubic, periodic and stoichiometric cells of 180 atoms, with no surface and no hydrogen of their own. A learned potential cooled each from a melt, at 10 K/ps from 1,900 to 700 K, at no pressure. r²SCAN relaxed the cells to zero pressure, though a cube keeps a shear stress of about 1 GPa, and aged them: it put a vacancy (neutral, and +2) or a proton at each O, or a hydride beside each metal atom, relaxed, undid that and relaxed again, and kept any form that was over 0.04 eV lower with no O–O or metal–metal bond. A wider search can still find lower ones. A sputtered or ALD film isn't made so, and its structure may differ.", "known_errors": "An initial-state shift can have the wrong sign beside a defect: in our first 450 or so defects, r²SCAN's hole added 0.4 to 1.0 eV at a hydroxyl, and took 0.3 to 1.0 eV from a metal with trapped electrons, 0.2 ± 0.1 from a hydride's metal and 0.1 ± 0.2 from an O beside a vacancy. Beside a charged defect that was alone, with no free carriers, the shifts would be roughly 0.2 eV higher for each positive charge and lower for each negative one, which can be 100% of them, and that isn't added. The few drawn atoms leave the zero of the shifts with a hole unsure by about 0.04 eV, or 8% of a shift of 0.5 eV. In five defects' cells, a cutoff of 600 eV or four k-points moved r²SCAN's shifts by at most 0.01 eV, or 2% of their mean size. Between gases, such shifts were within about 5% of those of PySCF with all electrons, though each metal had only two or three gases. No larger cell was tried, and no second code has repeated a film.", "lab_check": "Against hydroxyls' measured O 1s shifts in eight crystalline hydroxides and oxyhydroxides, r²SCAN's were 14% (0.16 eV) off on average, mostly too small, which passes our bar of 25%. LAK's and HSE06's were 12% off. In amorphous InGaZnO₄, ZnGa₂O₄ and ZnAl₂O₄, seven separations of O 1s from a metal's line, less the same in that metal's own oxide, were 92% (0.23 eV) off in r²SCAN, which misses that bar, though the sources themselves scatter by 0.1 to 0.3 eV. The shifts of metal–metal bonds in GaSe and InSe had the right sign and were 33% too small, but are too few for a test. No shift at a vacancy or a hydride was checked.", "series": "XPS shifts: added H atoms in amorphous In–Ga oxide (In:Ga = 3:1)", "cell": {"name": "cell 4, site 145", "atoms_with_no_defect": "In54 Ga18 O108", "side_Å": 13.26, "film's_density_g/cm³": 6.51}, "charge": "−1", "hydrogen_is": "H on metal", "atoms_within_4_Å_of_the_defect_or_described_below,_by_their_numbers_in_this_cell,_xyz_in_Å": "H 180: 0.00 0.00 0.00; In 41: -1.21 0.61 1.21; In 29: 1.84 -0.26 0.45; O 152: -0.14 -0.01 -2.29; O 118: 0.91 -2.12 -0.56; O 177: 0.72 1.40 1.84; O 178: -2.62 -0.47 -0.14; Ga 63: -0.42 -1.86 -2.01; O 111: 2.19 1.28 -1.18; Ga 62: 0.70 1.64 -2.44; O 84: -1.47 -1.03 2.48; O 150: -2.24 2.33 0.41; O 145: 1.81 -1.18 2.44; O 139: -1.47 -3.17 -0.74; Ga 54: -2.94 -2.26 -0.10; O 162: 0.45 3.34 -1.60; O 138: 3.49 -1.13 -0.76; Ga 64: 0.00 -3.86 0.20; In 25: 0.00 -2.24 3.28; O 115: -2.05 -1.63 -2.99", "about_this_form": ["This form came from a search for H on metal, which usually isn't the lowest at this charge: in r²SCAN a hydroxyl beside a metal–metal bond is often lower."], "atoms": [{"line": "O 1s of atom 177", "is": "the most changed O within 4 Å", "neighbours_(and_how_many_O_each_metal_has)": "In at 2.08 Å (5 O), In at 2.17 Å (5 O), In at 2.20 Å (6 O), In at 2.43 Å (6 O)", "from_the_defect_Å": 2.42, "in_the_perfect_film": "In at 2.09 Å (5 O), In at 2.17 Å (5 O), In at 2.20 Å (6 O), In at 2.48 Å (6 O)", "moved_from_there_Å": 0.42, "initial-state_shift_in_r²SCAN_eV": -0.32, "of_which_the_change_from_the_perfect_film_eV": -0.73, "shift_with_the_hole_eV": {"r²SCAN": -0.56, "LAK": -0.58, "HSE06": -0.57}}, {"line": "In 3d of atom 41", "is": "the nearest metal to an H on metal", "neighbours": "O at 2.09, 2.15, 2.17, 2.24 and 2.39 Å; H at 1.82 Å; nearest metal In at 3.20 Å", "from_the_defect_Å": 1.82, "in_the_perfect_film": "O at 2.07, 2.09, 2.12, 2.16 and 2.30 Å; nearest metal In at 3.14 Å", "moved_from_there_Å": 0.12, "initial-state_shift_in_r²SCAN_eV": -0.26, "of_which_the_change_from_the_perfect_film_eV": -0.44, "shift_with_the_hole_eV": {"r²SCAN": -0.45, "LAK": -0.48, "HSE06": -0.47}}], "other_atoms_within_4_Å": {"columns": "the atom (and its neighbours), its distance from the defect in Å, its initial-state shift in r²SCAN, and the change in that from the perfect film, in eV", "rows": ["In 29 (6 O and 1 H, was 6 O) 1.91 -0.03 0.18", "O 152 (InGa2) 2.29 -0.75 -0.10", "O 118 (In2Ga2, was In2Ga) 2.37 -0.53 -0.07", "O 178 (In2Ga) 2.67 -0.48 -0.36", "Ga 63 (5 O) 2.77 -0.10 -0.07", "O 111 (In3Ga) 2.79 -0.25 0.04", "Ga 62 (5 O) 3.02 -0.13 0.10", "O 84 (In3) 3.06 -0.47 -0.20", "O 150 (In4) 3.26 0.33 -0.12", "O 145 (In4) 3.26 -0.37 0.00", "O 139 (Ga3) 3.57 0.34 -0.16", "Ga 54 (4 O) 3.71 -0.05 -0.13", "O 162 (In2Ga) 3.73 0.42 -0.04", "O 138 (In4) 3.75 -0.39 0.08", "Ga 64 (5 O, was 4 O) 3.87 -0.23 -0.14", "In 25 (6 O) 3.97 -0.60 -0.07", "O 115 (InGa2) 3.98 -0.57 -0.05"]}, "initial-state_shifts_in_r²SCAN_of_the_cell's_108_O": {"mean_change_from_the_perfect_film_of_the_12_within_4_Å_eV": -0.14, "greatest_eV": {"here": 0.76, "at_the_same_sites_in_the_perfect_film": 0.73}, "number_over_+0.8_eV": {"here": 0, "at_the_same_sites_in_the_perfect_film": 0}}, "rough_addition_to_the_shifts_beside_the_defect_if_it_were_alone,_with_no_background_or_free_carriers,_as_a_point_charge_in_the_film's_calculated_static_permittivity_eV": -0.17, "mean_seconds_for_one_hole_on_16_vCPUs,_with_the_last_two_starting_from_r²SCAN's_orbitals": {"the start in PBEsol": 254, "r²SCAN": 352, "LAK": 493, "HSE06": 2373}, "run_times": ["r²SCAN ground state, with core levels and field gradients, in VASP, 2 runs (180 to 181 atoms): 552 to 720 s each on 16 vCPUs (AMD EPYC).", "single points with a core hole in r²SCAN, then LAK, then HSE06, in VASP, 2 runs (181 atoms): 3,402 to 3,546 s each on 16 vCPUs (AMD EPYC).", "LAK ground state, with core levels and field gradients, in VASP (181 atoms): 911 s on 16 vCPUs (AMD EPYC).", "HSE06 ground state, with core levels and field gradients, in VASP (181 atoms): 3,626 s on 16 vCPUs (AMD EPYC)."]}